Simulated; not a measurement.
{"formula": "V3Br7Cl", "space_group": "P3m1", "property": "magnetic ground state among collinear orders", "method": {"name": "r²SCAN+U+rVV10 (U = 1 eV on V)", "program": "dft", "known_error": "On oxides and halides with a U in our tests, it told rightly whether a magnet has a net moment or is an antiferromagnet in 158 of 184, missed measured ordered moments by 0.3 μB on average, and gave an order to 10 of 11 that really have none. Its competing phases and elements may have used any of our builds. Put on one zero, their energies agreed within 0.13 meV per atom in nine of ten, but about one magnetic run in fifty ended in another state."}, "notes": ["The moments are spins alone, and a site's is that within a sphere whose radius is about 0.4 of its atom's shortest bond.", "A label such as Br2 counts that element's sites, in the structure's order.", "The polarisation is averaged over about 0.1 eV."], "caution": "Some of these results are doubtful; see the notes after them.", "values": {"magnetic_order": "ferromagnetic", "kind_of_order_is_decided_in_this_method": false, "net_moment_μB_per_formula_unit": 7.0, "magnetisation_T": 0.29, "site_moments_μB": {"V": 2.14, "Br2": -0.06, "Br3": -0.06}, "spin_polarisation_at_fermi_level_percent": 100, "whole_band_gap_of_the_insulating_spin_eV": 3.75, "list_of_orders": [{"order": "parallel spins", "energy_meV_per_magnetic_atom": 0}, {"order": "spins opposed in none of the V–V pairs at 3.66 Å, none at 3.73 Å and all at 6.03 Å", "energy_meV_per_magnetic_atom": 1.5}, {"order": "spins opposed in 2/3 of the V–V pairs at 3.66 Å, none at 3.73 Å and none at 6.03 Å", "energy_meV_per_magnetic_atom": 13.8}, {"order": "spins opposed in none of the V–V pairs at 3.66 Å, 2/3 at 3.73 Å and none at 6.03 Å", "energy_meV_per_magnetic_atom": 14.0}]}, "structure": {"cell": {"a": 7.394, "c": 6.034}, "sites": [["V", "3d", 0.1682, 0.8318, 0], ["Br", "1a", 0, 0, 0.2476], ["Br", "3d", 0.4954, 0.5046, 0.2389], ["Br", "3d", 0.8371, 0.1629, 0.7651], ["Cl", "1b", "1/3", "2/3", 0.7774]], "relaxed_in": "r²SCAN+U+rVV10 (U = 1 eV on V)", "starting_structure": "a guess, made by putting other elements into another crystal's structure, and relaxing or resizing it with learned potentials"}, "ground_state": {"method": "r²SCAN+U+rVV10", "program": "dft", "energy_above_hull_meV_per_atom": 16}, "notes_on_the_results": {"notes": ["By their coarse meshes of k-points, the list's energies can be several meV off.", "The magnetic order is undecided, since the lowest states are too close to rank with confidence. One of them has opposed spins and no net moment, and the values are for another.", "This is the lowest state found from 15 collinear starts. The list's distances and energies, per V, are from rougher runs with fewer k-points, on the structure relaxed from parallel spins. The list leaves out further states, from +15.7 up.", "The electrons with a U may settle in several states, and this is the lowest that a search found in this cell.", "The ground state's Fermi level lies about 0.3 eV above a gap of about 0.6 eV, with 1 electron between them for every 11 atoms. It is a half-metal, with its gap in the minority spin.", "The crystal comes out as a metal with its U, which suits insulators: a U favours moments, and an order of charges or orbitals that would open a gap can be missed."]}}